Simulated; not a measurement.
{"formula": "Na2TlCrF8", "space_group": "Cmmm", "property": "orbital make-up of the electronic states", "method": {"name": "r²SCAN+U (U = 1 eV on Cr), with Löwdin's projections of the states", "program": "our DFT code", "known_error": "In our tests on eleven compounds of Cr to Ni, VASP's U, which acts on other orbitals than our DFT code's, gave the d states 1 to 9 points more of the valence edge, in one made the lowest empty state another band's, and moved the d states' centre up by up to 0.4 eV and the anion's p down by up to 0.6 in the five where those were compared, while another choice of orbitals often changes a share by 10 to 60% of itself."}, "notes": ["Our DFT code projects the states on free atoms' orbitals, made orthogonal by Löwdin's method, and our own script averages over energy, so counts and shares are approximate.", "A shell's centre is the mean energy of the middle 80% of its filled states, over all its element's atoms, and its marks are the means around their 10% and 90% points. Its count includes its share of the bonds, so a formally empty shell has one too.", "What a shell has below the lowest energy that is counted, as in the 2s bands of N, O and F, is left out, so its count can be short.", "Energies are from the valence-band top, and states are counted down to −12 eV, or −17 for Tl 6s. A shell may have gaps between its marks, so its centre is a mean and needn't be a level. Weight in a distant band can pull a mark far out, and the centre too.", "The U lowers the filled states of the shell that it acts on and raises the empty ones, so these figures depend on its size.", "The shares of the highest filled and the lowest empty state are means over any states that are degenerate with them. Those within 0.3 eV can differ, since a flatter band nearby can outweigh that state.", "The rest of the states lies in shells that aren't named, such as most elements' outer s, or in no orbital, as between the atoms. Most metals' empty p shells aren't projected on, so their neighbours' counts and shares take in part of that weight.", "These states are calculated without spin–orbit coupling, which would split Tl 6p.", "The remaining notes are on the crystal's structure and ground state.", "In our tests on five chlorides and bromides, the gap in r²SCAN with a U was up to 1.5 eV too narrow. We have tested no fluoride, whose gap may be several eV too narrow.", "r²SCAN+U can choose the wrong magnetic order, or give one to a crystal that really has none."], "caution": "The crystal's structure or ground state is in some doubt; see the notes after the results.", "structure": {"cell": {"a": 6.944, "b": 7.16, "c": 6.649}, "sites": [["Na", "4k", 0, 0, 0.2678], ["Tl", "2b", 0.5, 0, 0], ["Cr", "2c", 0.5, 0, 0.5], ["F", "4g", 0.202, 0, 0], ["F", "4h", 0.2297, 0, 0.5], ["F", "8n", 0, 0.3203, 0.2801]], "relaxed_in": "r²SCAN+U (U = 1 eV on Cr)", "starting_structure": "a calculated one from the Alexandria database"}, "values": {"filled_shells": {"Tl 6s": {"electrons_per_atom": 0.7, "centre_eV": -6.68, "lower_mark_eV": -6.9, "upper_mark_eV": -4.8}, "Tl 6p": {"electrons_per_atom": 0.5, "centre_eV": -4.64, "lower_mark_eV": -5.2, "upper_mark_eV": -3.2}, "Cr 3d": {"electrons_per_atom": 3.8, "centre_eV": -2.12, "lower_mark_eV": -5.0, "upper_mark_eV": -0.1}, "F 2p": {"electrons_per_atom": 5.6, "centre_eV": -3.57, "lower_mark_eV": -5.2, "upper_mark_eV": -2.3}}, "shares_within_0.3_eV_of_the_valence_band_top_percent": {"Cr 3d": 64, "F 2p": 32, "the rest": 4}, "shares_within_0.3_eV_of_the_conduction_band_bottom_percent": {"Tl 6s": 47, "F 2p": 28, "Cr 3d": 4, "Tl 6p": 1, "the rest": 21}, "shares_of_the_highest_filled_state_percent": {"Cr 3d": 64, "F 2p": 34, "the rest": 2}, "shares_of_the_lowest_empty_state_percent": {"Tl 6s": 43, "F 2p": 25, "Cr 3d": 4, "the rest": 27}}, "ground_state": {"method": "r²SCAN+U", "program": "our DFT code", "energy_above_hull_meV_per_atom": 24, "magnetic_order": "antiferromagnetic", "kind_of_order_is_decided_in_this_method": false}, "notes_on_the_results": {"notes": ["The remaining notes are on the crystal's structure and ground state.", "The magnetic order is undecided, since the lowest states are too close to rank with confidence.", "The gap depends on the order: in r²SCAN+U and on the same k-points, another state, with a net moment of 3.0 μB per formula unit, has a gap that is 0.08 eV narrower."]}, "run_times": {"this_property": ["Our DFT code, r²SCAN+U single point with density of states (24 atoms, 75 k-points, 605-point k-mesh for the density of states, spin-polarised): 61 s on 16 vCPUs (Intel Xeon)."]}}